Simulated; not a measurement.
{"series": "Loss of X from Sn(CF3)X3 as a radical, in the gas", "what_changes": "the ligand X", "about": "These values are gathered from the members' own records, and the series may have further members that aren't given here. A pair of members is compared in the methods that have both. The methods disagree on it if two put it in opposite orders, each by more than any stated margin, and it's otherwise too close to tell if one is within that margin. Signs are counted likewise. A percentage is null where the mean size is within the margin. Agreement between methods doesn't show that they're right.", "quantities": [{"quantity": "the reaction's enthalpy at 298 K, in kJ/mol", "methods_and_checks": ["Single points, in Gaussian bases, on PBE0-D3(BJ) structures, with shared vibrational and spin–orbit terms. CCSD(T) is in a triple-zeta basis, with MP2's correction to quadruple zeta. A member may never have been made. The check that follows covers only the members that are marked as within it. On 36 measured main-group bond enthalpies (nearly all to H, halogens or alkyls, and none of them to Ga or In), ωB97M-V is off by a mean of 10 kJ/mol (3.1%), and passes the marks that were set beforehand."], "members": [{"member": "SnH3(CF3) (X = H)", "note": "It's within the check.", "ωB97M-V": 317.9, "PBE0-D3(BJ)": 306.8, "r²SCAN-D4": 306.4, "ωB97M(2)": 320.7, "CCSD(T)": 321.1}, {"member": "SnMe3(CF3) (X = Me)", "note": "It's within the check.", "ωB97M-V": 295.9, "PBE0-D3(BJ)": 286.3, "r²SCAN-D4": 266.3, "ωB97M(2)": 300.7, "CCSD(T)": 296.6}, {"member": "Sn(CF3)Cl3 (X = Cl)", "note": "It's within the check.", "ωB97M-V": 355.9, "PBE0-D3(BJ)": 348.2, "r²SCAN-D4": 345.1, "ωB97M(2)": 359.0, "CCSD(T)": 353.0}], "agreement": {"margin": 4.0, "all methods": {"on_each_member's_sign": {"agree": 3, "disagree": 0}, "on_each_pair's_order": {"agree": 3, "disagree": 0}}, "PBE0-D3(BJ) against ωB97M-V": {"on_each_member's_sign": {"agree": 3, "disagree": 0}, "on_each_pair's_order": {"agree": 3, "disagree": 0}, "mean_difference": -9.47, "mean_absolute_difference_as_percent_of_the_mean_size": 2.9, "mean_absolute_difference_in_changes_between_members_as_percent_of_their_mean_size": 5.7}, "r²SCAN-D4 against ωB97M-V": {"on_each_member's_sign": {"agree": 3, "disagree": 0}, "on_each_pair's_order": {"agree": 3, "disagree": 0}, "mean_difference": -17.3, "mean_absolute_difference_as_percent_of_the_mean_size": 5.4, "mean_absolute_difference_in_changes_between_members_as_percent_of_their_mean_size": 31.3}, "ωB97M(2) against ωB97M-V": {"on_each_member's_sign": {"agree": 3, "disagree": 0}, "on_each_pair's_order": {"agree": 3, "disagree": 0}, "mean_difference": 3.57, "mean_absolute_difference_as_percent_of_the_mean_size": 1.1, "mean_absolute_difference_in_changes_between_members_as_percent_of_their_mean_size": 3.3}, "CCSD(T) against ωB97M-V": {"on_each_member's_sign": {"agree": 3, "disagree": 0}, "on_each_pair's_order": {"agree": 3, "disagree": 0}, "mean_difference": 0.333, "mean_absolute_difference_as_percent_of_the_mean_size": 0.7, "mean_absolute_difference_in_changes_between_members_as_percent_of_their_mean_size": 10.2}}}, {"quantity": "the length of the bond that breaks, in Å", "methods_and_checks": ["Relaxed in PBE0-D3(BJ), in the DFT code. On 33 measured gas-phase bond lengths, PBE0-D3(BJ) is off by a mean of 0.009 Å (0.5%), and passes the marks that were set beforehand."], "members": [{"member": "SnH3(CF3) (X = H)", "PBE0-D3(BJ)": 1.701}, {"member": "SnMe3(CF3) (X = Me)", "PBE0-D3(BJ)": 2.138}, {"member": "Sn(CF3)Cl3 (X = Cl)", "PBE0-D3(BJ)": 2.296}]}]}